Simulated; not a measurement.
{"material": "amorphous Zn₀.₉Hf₀.₁O₀.₆₇N₀.₂₉ on GaN", "family": "amorphous insulators on GaN and silicon carbide", "design": {"channel": "GaN", "host": "Zn", "guest": "Hf", "share": 0.1, "nitrogen": 0.3}, "what": "one periodic stack of amorphous Zn₀.₉Hf₀.₁O₀.₆₇N₀.₂₉ and GaN(0001), with two interfaces", "formula": "Ga120Hf8Zn68H18N144O57", "method": "Quenched from the melt with the learned potential PET-MAD, and partly relaxed in r²SCAN with the channel's inner planes held. The barriers use this stack's line-up, HSE06 edges for the channel, and dielectric-dependent PBE0 edges for the vibrating glass. The channel is two mirrored halves, whose backs are capped with hydrogen and face each other across a gap.", "check_against_measurements": {"summary": "Barriers for holes were compared with 18 photoemission values from three groups, mostly of simple oxides on GaN. A change of insulator within one group's values was 0.63 eV off, against 1.03 eV for predicting no change, but among the metal oxides alone it was hardly better than predicting no change. Barriers for electrons failed the same check (1.6 eV off, no better than no change), and oxynitrides, the interface's own dipole and the other properties are unchecked.", "properties": {"barrier for holes": {"bar": "missed, with an error in a change of 0.63 eV, where 0.5 was allowed and predicting no change gives 1.03", "least_change_taken_as_resolved": "0.65 eV"}}, "failed": {"barrier for electrons": "an error in a change of 1.63 eV, against a bar of 0.50 and 1.60 for predicting no change"}}, "known_limit": "Against 12 measured cases on GaN and SiC, ten of this method's conduction edges were within about 0.8 eV, as often high as low. MgO's was about 3 eV too low, and that of an oxide of Al and Ti 1.5 eV too high. So a change in the barrier for electrons between insulators was no better than predicting none.", "caveats": ["By our own rule, a cell is partly crystallised if its cations' strongest Bragg peak is over half a perfect crystal's. Glassy ones have 0.15 to 0.4 of it, and some lie between.", "The hybrid's gaps of these glasses can miss those of real films by about 2 eV either way. Silica's is 9.9 eV against a measured 8.9 (Afanas'ev and Stesmans, 2000), and MgO's barriers on GaN are 2.3 eV for holes and 0.1 for electrons, against a measured 1.2 and 2.8 (Supardan and colleagues, 2019)."], "against_photoemission": "This very pair wasn't compared. In the check's ZnO on GaN, the barrier for holes is 0.71 eV below one group's measured value. Nitrogen moves the valence edge, and this design may miss by another amount.", "quench_ps": 15.0, "partly_crystallised": false, "strongest_bragg_peak_of_the_cations": 0.393, "barriers_ev": {"electrons": -0.669, "holes": -0.038}, "r2scan_gap_at_one_k_point_ev": 0.926, "largest_force_left_ev_angstrom": 0.08, "structure_from_learned_potential": {"lattice_angstrom": [[9.567, 5.524, 0.0], [-9.567, 5.524, 0.0], [0.0, 0.0, 49.153]], "sites_fractional": [["Ga", 0.0009, 0.5038, 0.5716], ["Ga", 0.1677, 0.8341, 0.5725], ["Ga", 0.0003, 0.9989, 0.57], ["Ga", 0.171, 0.3323, 0.5689], ["Ga", 0.3338, 0.6649, 0.5717], ["Ga", 0.339, 0.1659, 0.5708], ["Ga", 0.4995, 0.4991, 0.5716], ["Ga", 0.6652, 0.832, 0.569], ["Ga", 0.4963, 0.994, 0.5732], ["Ga", 0.6698, 0.3346, 0.5702], ["Ga", 0.8262, 0.6648, 0.5732], ["Ga", 0.8315, 0.1631, 0.5691], ["N", 0.1689, 0.6674, 0.5583], ["N", 0.3343, 0.9988, 0.558], ["N", 0.1698, 0.1647, 0.558], ["N", 0.3353, 0.5001, 0.558], ["N", 0.4976, 0.8312, 0.5578], ["N", 0.5023, 0.3349, 0.5582], ["N", 0.6633, 0.6636, 0.5577], ["N", 0.8343, 0.9979, 0.5569], ["N", 0.6633, 0.164, 0.5579], ["N", 0.8341, 0.5025, 0.5582], ["N", 0.9971, 0.83, 0.5585], ["N", 0.0023, 0.3342, 0.5582], ["Ga", 0.1671, 0.6671, 0.5185], ["Ga", 0.3335, 0.9993, 0.5184], ["Ga", 0.1672, 0.1659, 0.5178], ["Ga", 0.3344, 0.501, 0.5179], ["Ga", 0.4992, 0.8335, 0.5181], ["Ga", 0.5003, 0.3337, 0.5181], ["Ga", 0.6668, 0.6659, 0.5181], ["Ga", 0.8337, 0.9996, 0.5174], ["Ga", 0.6652, 0.1657, 0.5181], ["Ga", 0.8338, 0.501, 0.5183], ["Ga", 0.9996, 0.832, 0.5186], ["Ga", 0.0002, 0.3341, 0.518], ["N", 0.0, 0.5, 0.505], ["N", 0.1667, 0.8333, 0.505], ["N", 0.0, 0.0, 0.505], ["N", 0.1667, 0.3333, 0.505], ["N", 0.3333, 0.6667, 0.505], ["N", 0.3333, 0.1667, 0.505], ["N", 0.5, 0.5, 0.505], ["N", 0.6667, 0.8333, 0.505], ["N", 0.5, 0.0, 0.505], ["N", 0.6667, 0.3333, 0.505], ["N", 0.8333, 0.6667, 0.505], ["N", 0.8333, 0.1667, 0.505], ["Ga", 0.0, 0.5, 0.4651], ["Ga", 0.1667, 0.8333, 0.4651], ["Ga", 0.0, 0.0, 0.4651], ["Ga", 0.1667, 0.3333, 0.4651], ["Ga", 0.3333, 0.6667, 0.4651], ["Ga", 0.3333, 0.1667, 0.4651], ["Ga", 0.5, 0.5, 0.4651], ["Ga", 0.6667, 0.8333, 0.4651], ["Ga", 0.5, 0.0, 0.4651], ["Ga", 0.6667, 0.3333, 0.4651], ["Ga", 0.8333, 0.6667, 0.4651], ["Ga", 0.8333, 0.1667, 0.4651], ["N", 0.1667, 0.6667, 0.4521], ["N", 0.3333, 1.0, 0.4521], ["N", 0.1667, 0.1667, 0.4521], ["N", 0.3333, 0.5, 0.4521], ["N", 0.5, 0.8333, 0.4521], ["N", 0.5, 0.3333, 0.4521], ["N", 0.6667, 0.6667, 0.4521], ["N", 0.8333, 1.0, 0.4521], ["N", 0.6667, 0.1667, 0.4521], ["N", 0.8333, 0.5, 0.4521], ["N", 0.0, 0.8333, 0.4521], ["N", 1.0, 0.3333, 0.4521], ["Ga", 0.1667, 0.6667, 0.4123], ["Ga", 0.3333, 1.0, 0.4123], ["Ga", 0.1667, 0.1667, 0.4123], ["Ga", 0.3333, 0.5, 0.4123], ["Ga", 0.5, 0.8333, 0.4123], ["Ga", 0.5, 0.3333, 0.4123], ["Ga", 0.6667, 0.6667, 0.4123], ["Ga", 0.8333, 1.0, 0.4123], ["Ga", 0.6667, 0.1667, 0.4123], ["Ga", 0.8333, 0.5, 0.4123], ["Ga", 0.0, 0.8333, 0.4123], ["Ga", 1.0, 0.3333, 0.4123], ["N", 0.0, 0.5, 0.3993], ["N", 0.1667, 0.8333, 0.3993], ["N", 0.0, 0.0, 0.3993], ["N", 0.1667, 0.3333, 0.3993], ["N", 0.3333, 0.6667, 0.3993], ["N", 0.3333, 0.1667, 0.3993], ["N", 0.5, 0.5, 0.3993], ["N", 0.6667, 0.8333, 0.3993], ["N", 0.5, 0.0, 0.3993], ["N", 0.6667, 0.3333, 0.3993], ["N", 0.8333, 0.6667, 0.3993], ["N", 0.8333, 0.1667, 0.3993], ["Ga", 0.0, 0.5, 0.3595], ["Ga", 0.1667, 0.8333, 0.3595], ["Ga", 0.0, 0.0, 0.3595], ["Ga", 0.1667, 0.3333, 0.3595], ["Ga", 0.3333, 0.6667, 0.3595], ["Ga", 0.3333, 0.1667, 0.3595], ["Ga", 0.5, 0.5, 0.3595], ["Ga", 0.6667, 0.8333, 0.3595], ["Ga", 0.5, 0.0, 0.3595], ["Ga", 0.6667, 0.3333, 0.3595], ["Ga", 0.8333, 0.6667, 0.3595], ["Ga", 0.8333, 0.1667, 0.3595], ["N", 0.1667, 0.6667, 0.3464], ["N", 0.3333, 1.0, 0.3464], ["N", 0.1667, 0.1667, 0.3464], ["N", 0.3333, 0.5, 0.3464], ["N", 0.5, 0.8333, 0.3464], ["N", 0.5, 0.3333, 0.3464], ["N", 0.6667, 0.6667, 0.3464], ["N", 0.8333, 1.0, 0.3464], ["N", 0.6667, 0.1667, 0.3464], ["N", 0.8333, 0.5, 0.3464], ["N", 0.0, 0.8333, 0.3464], ["N", 1.0, 0.3333, 0.3464], ["H", 0.3333, 1.0, 0.3257], ["H", 0.1667, 0.1667, 0.3257], ["H", 0.3333, 0.5, 0.3257], ["H", 0.5, 0.8333, 0.3257], ["H", 0.6667, 0.6667, 0.3257], ["H", 0.6667, 0.1667, 0.3257], ["H", 0.8333, 0.5, 0.3257], ["H", 0.0, 0.8333, 0.3257], ["H", 1.0, 0.3333, 0.3257], ["Ga", 0.9964, 0.5022, 0.0017], ["Ga", 0.1627, 0.8294, 0.9979], ["Ga", 0.9948, 0.9971, 0.001], ["Ga", 0.164, 0.3318, 0.0024], ["Ga", 0.3263, 0.6645, 0.9998], ["Ga", 0.3316, 0.1645, 0.9998], ["Ga", 0.4974, 0.4952, 0.0011], ["Ga", 0.6597, 0.8295, 0.0019], ["Ga", 0.4935, 0.9942, 0.0001], ["Ga", 0.6629, 0.3276, 0.998], ["Ga", 0.8247, 0.6632, 0.9987], ["Ga", 0.8311, 0.1654, 0.0019], ["N", 0.1632, 0.667, 0.0136], ["N", 0.3281, 0.9964, 0.0124], ["N", 0.1636, 0.1633, 0.013], ["N", 0.3316, 0.4993, 0.0134], ["N", 0.4934, 0.8297, 0.0136], ["N", 0.498, 0.3291, 0.0129], ["N", 0.6615, 0.6636, 0.0135], ["N", 0.8293, 0.9974, 0.0135], ["N", 0.6616, 0.1616, 0.0127], ["N", 0.8263, 0.4971, 0.0128], ["N", 0.9956, 0.8299, 0.0122], ["N", 0.997, 0.3336, 0.0136], ["Ga", 0.1667, 0.6675, 0.053], ["Ga", 0.3323, 0.9991, 0.0524], ["Ga", 0.1667, 0.1659, 0.053], ["Ga", 0.3339, 0.5008, 0.0531], ["Ga", 0.4989, 0.833, 0.0531], ["Ga", 0.5003, 0.3326, 0.0527], ["Ga", 0.6667, 0.6661, 0.0531], ["Ga", 0.8331, 0.9996, 0.0533], ["Ga", 0.6655, 0.1664, 0.0527], ["Ga", 0.8318, 0.4996, 0.0525], ["Ga", 0.9998, 0.8322, 0.0523], ["Ga", 0.9997, 0.3338, 0.0534], ["N", 0.0, 0.5, 0.0659], ["N", 0.1667, 0.8333, 0.0659], ["N", 0.0, 0.0, 0.0659], ["N", 0.1667, 0.3333, 0.0659], ["N", 0.3333, 0.6667, 0.0659], ["N", 0.3333, 0.1667, 0.0659], ["N", 0.5, 0.5, 0.0659], ["N", 0.6667, 0.8333, 0.0659], ["N", 0.5, 0.0, 0.0659], ["N", 0.6667, 0.3333, 0.0659], ["N", 0.8333, 0.6667, 0.0659], ["N", 0.8333, 0.1667, 0.0659], ["Ga", 0.0, 0.5, 0.1057], ["Ga", 0.1667, 0.8333, 0.1057], ["Ga", 0.0, 0.0, 0.1057], ["Ga", 0.1667, 0.3333, 0.1057], ["Ga", 0.3333, 0.6667, 0.1057], ["Ga", 0.3333, 0.1667, 0.1057], ["Ga", 0.5, 0.5, 0.1057], ["Ga", 0.6667, 0.8333, 0.1057], ["Ga", 0.5, 0.0, 0.1057], ["Ga", 0.6667, 0.3333, 0.1057], ["Ga", 0.8333, 0.6667, 0.1057], ["Ga", 0.8333, 0.1667, 0.1057], ["N", 0.1667, 0.6667, 0.1187], ["N", 0.3333, 1.0, 0.1187], ["N", 0.1667, 0.1667, 0.1187], ["N", 0.3333, 0.5, 0.1187], ["N", 0.5, 0.8333, 0.1187], ["N", 0.5, 0.3333, 0.1187], ["N", 0.6667, 0.6667, 0.1187], ["N", 0.8333, 1.0, 0.1187], ["N", 0.6667, 0.1667, 0.1187], ["N", 0.8333, 0.5, 0.1187], ["N", 0.0, 0.8333, 0.1187], ["N", 1.0, 0.3333, 0.1187], ["Ga", 0.1667, 0.6667, 0.1585], ["Ga", 0.3333, 1.0, 0.1585], ["Ga", 0.1667, 0.1667, 0.1585], ["Ga", 0.3333, 0.5, 0.1585], ["Ga", 0.5, 0.8333, 0.1585], ["Ga", 0.5, 0.3333, 0.1585], ["Ga", 0.6667, 0.6667, 0.1585], ["Ga", 0.8333, 1.0, 0.1585], ["Ga", 0.6667, 0.1667, 0.1585], ["Ga", 0.8333, 0.5, 0.1585], ["Ga", 0.0, 0.8333, 0.1585], ["Ga", 1.0, 0.3333, 0.1585], ["N", 0.0, 0.5, 0.1715], ["N", 0.1667, 0.8333, 0.1715], ["N", 0.0, 0.0, 0.1715], ["N", 0.1667, 0.3333, 0.1715], ["N", 0.3333, 0.6667, 0.1715], ["N", 0.3333, 0.1667, 0.1715], ["N", 0.5, 0.5, 0.1715], ["N", 0.6667, 0.8333, 0.1715], ["N", 0.5, 0.0, 0.1715], ["N", 0.6667, 0.3333, 0.1715], ["N", 0.8333, 0.6667, 0.1715], ["N", 0.8333, 0.1667, 0.1715], ["Ga", 0.0, 0.5, 0.2114], ["Ga", 0.1667, 0.8333, 0.2114], ["Ga", 0.0, 0.0, 0.2114], ["Ga", 0.1667, 0.3333, 0.2114], ["Ga", 0.3333, 0.6667, 0.2114], ["Ga", 0.3333, 0.1667, 0.2114], ["Ga", 0.5, 0.5, 0.2114], ["Ga", 0.6667, 0.8333, 0.2114], ["Ga", 0.5, 0.0, 0.2114], ["Ga", 0.6667, 0.3333, 0.2114], ["Ga", 0.8333, 0.6667, 0.2114], ["Ga", 0.8333, 0.1667, 0.2114], ["N", 0.1667, 0.6667, 0.2244], ["N", 0.3333, 1.0, 0.2244], ["N", 0.1667, 0.1667, 0.2244], ["N", 0.3333, 0.5, 0.2244], ["N", 0.5, 0.8333, 0.2244], ["N", 0.5, 0.3333, 0.2244], ["N", 0.6667, 0.6667, 0.2244], ["N", 0.8333, 1.0, 0.2244], ["N", 0.6667, 0.1667, 0.2244], ["N", 0.8333, 0.5, 0.2244], ["N", 0.0, 0.8333, 0.2244], ["N", 1.0, 0.3333, 0.2244], ["H", 0.3333, 1.0, 0.2451], ["H", 0.1667, 0.1667, 0.2451], ["H", 0.3333, 0.5, 0.2451], ["H", 0.5, 0.8333, 0.2451], ["H", 0.6667, 0.6667, 0.2451], ["H", 0.6667, 0.1667, 0.2451], ["H", 0.8333, 0.5, 0.2451], ["H", 0.0, 0.8333, 0.2451], ["H", 1.0, 0.3333, 0.2451], ["N", 0.6752, 0.6062, 0.7848], ["Zn", 0.1844, 0.1593, 0.6242], ["O", 0.5263, 0.0344, 0.8125], ["O", 0.7866, 0.592, 0.8552], ["Zn", 0.4627, 0.8832, 0.8392], ["N", 0.1564, 0.8225, 0.9585], ["O", 0.6121, 0.8661, 0.8569], ["O", 0.3461, 0.2364, 0.7155], ["O", 0.8222, 0.9767, 0.6633], ["Zn", 0.0047, 0.033, 0.6667], ["O", 0.9845, 0.6728, 0.8058], ["O", 0.0721, 0.445, 0.917], ["O", 0.5887, 0.8581, 0.7775], ["O", 0.1635, 0.3316, 0.9642], ["Zn", 0.3646, 0.6467, 0.6797], ["N", 0.6626, 0.3175, 0.9589], ["O", 0.9786, 0.1062, 0.8565], ["Zn", 0.3314, 0.4708, 0.8398], ["O", 0.4931, 0.4935, 0.6106], ["O", 0.7993, 0.838, 0.8181], ["O", 0.8198, 0.1718, 0.7562], ["O", 0.8063, 0.1397, 0.8206], ["Zn", 0.6525, 0.6601, 0.9447], ["Zn", 0.3038, 0.2004, 0.8926], ["N", 0.829, 0.8414, 0.8912], ["Zn", 0.8249, 0.9104, 0.854], ["Zn", 0.318, 0.372, 0.7322], ["O", 0.9811, 0.6252, 0.9069], ["N", 0.8313, 0.1585, 0.6078], ["Zn", 0.3317, 0.5014, 0.9521], ["Zn", 0.8415, 0.516, 0.625], ["N", 0.5024, 0.3411, 0.9027], ["Zn", 0.7158, 0.9569, 0.8066], ["O", 0.2493, 0.2836, 0.8176], ["O", 0.1913, 0.6572, 0.664], ["O", 0.8146, 0.3252, 0.7059], ["Zn", 0.9343, 0.7674, 0.7125], ["Zn", 0.3938, 0.3504, 0.6765], ["Zn", 0.6847, 0.7827, 0.688], ["N", 0.9644, 0.3028, 0.6611], ["O", 0.5312, 0.68, 0.9184], ["N", 0.1658, 0.8377, 0.6112], ["N", 0.0021, 0.1999, 0.7106], ["Zn", 0.5305, 0.1926, 0.893], ["O", 0.6651, 0.8325, 0.6067], ["Zn", 0.2223, 0.8111, 0.6863], ["O", 0.5521, 0.7327, 0.6571], ["Hf", 0.002, 0.3257, 0.6213], ["O", 0.8409, 0.1677, 0.9635], ["Zn", 0.4603, 0.9466, 0.7755], ["Zn", 0.6627, 0.1528, 0.9472], ["Zn", 0.2818, 0.9394, 0.8718], ["O", 0.3327, 0.9941, 0.6675], ["Zn", 0.6636, 0.1568, 0.6178], ["Zn", 0.1311, 0.304, 0.6802], ["Zn", 0.1141, 0.0891, 0.8351], ["O", 0.4894, 0.4851, 0.9627], ["Zn", 0.0145, 0.4928, 0.6686], ["N", 0.2653, 0.8067, 0.8453], ["O", 0.3286, 0.1643, 0.9614], ["Zn", 0.2277, 0.0612, 0.6915], ["Zn", 0.1906, 0.8638, 0.7437], ["Zn", 0.9914, 0.818, 0.6184], ["Zn", 0.6698, 0.6273, 0.8258], ["Zn", 0.3927, 0.2366, 0.8274], ["O", 0.6484, 0.3853, 0.7375], ["Zn", 0.9974, 0.3356, 0.9494], ["Hf", 0.1494, 0.6586, 0.9354], ["N", 0.1275, 0.8837, 0.7102], ["Zn", 0.7026, 0.2347, 0.7392], ["Zn", 0.2751, 0.6626, 0.7433], ["N", 0.0012, 0.5005, 0.6108], ["N", 0.0955, 0.4945, 0.7553], ["O", 0.8693, 0.5366, 0.6665], ["Zn", 0.6056, 0.7117, 0.882], ["Zn", 0.9987, 0.2883, 0.843], ["Zn", 0.8143, 0.9905, 0.947], ["O", 0.3213, 0.7728, 0.9127], ["O", 0.4849, 0.9816, 0.9615], ["O", 0.1729, 0.2509, 0.7622], ["O", 0.6193, 0.0773, 0.6797], ["Zn", 0.2144, 0.6289, 0.8561], ["N", 0.1883, 0.1622, 0.6638], ["Zn", 0.651, 0.6715, 0.627], ["Zn", 0.8855, 0.7049, 0.8875], ["Zn", 0.1946, 0.81, 0.8088], ["N", 0.1721, 0.449, 0.8622], ["Zn", 0.9836, 0.029, 0.8953], ["Zn", 0.6197, 0.4038, 0.7848], ["O", 0.3536, 0.176, 0.6092], ["Hf", 0.8225, 0.1451, 0.6866], ["Zn", 0.2315, 0.1469, 0.7848], ["Hf", 0.2036, 0.4282, 0.783], ["O", 0.0027, 0.0038, 0.6091], ["Zn", 0.5183, 0.342, 0.6264], ["O", 0.1782, 0.3279, 0.6082], ["O", 0.434, 0.2328, 0.7821], ["Hf", 0.4792, 0.8122, 0.9376], ["Zn", 0.3312, 0.9889, 0.6265], ["Zn", 0.507, 0.8321, 0.6272], ["N", 0.3151, 0.6612, 0.961], ["N", 0.8109, 0.6648, 0.6128], ["Zn", 0.6011, 0.4492, 0.8714], ["Zn", 0.8166, 0.4977, 0.9494], ["O", 0.6753, 0.3356, 0.6091], ["Hf", 0.6703, 0.2086, 0.8321], ["O", 0.6501, 0.8301, 0.9641], ["Zn", 0.1631, 0.1665, 0.9472], ["N", 0.3088, 0.4599, 0.6703], ["O", 0.3585, 0.7641, 0.7095], ["O", 0.7003, 0.939, 0.7121], ["O", 0.7605, 0.361, 0.8005], ["N", 0.8132, 0.6635, 0.9595], ["O", 0.9956, 0.5067, 0.9636], ["N", 0.5582, 0.3442, 0.6669], ["Hf", 0.7204, 0.4513, 0.6935], ["Zn", 0.3158, 0.9914, 0.9436], ["O", 0.5253, 0.5649, 0.854], ["Zn", 0.0114, 0.1056, 0.7414], ["N", 0.4955, 0.9886, 0.6126], ["O", 0.2705, 0.1005, 0.8559], ["Zn", 0.5198, 0.6507, 0.7796], ["Zn", 0.6573, 0.9953, 0.8855], ["O", 0.103, 0.9683, 0.8022], ["Zn", 0.511, 0.1547, 0.6696], ["O", 0.0473, 0.3803, 0.8076], ["Zn", 0.5079, 0.3326, 0.9423], ["Zn", 0.1715, 0.6749, 0.6236], ["Zn", 0.8711, 0.5164, 0.8297], ["N", 0.1391, 0.1871, 0.9095], ["O", 0.5748, 0.3234, 0.8396], ["Zn", 0.0193, 0.6005, 0.7704], ["O", 0.3368, 0.6559, 0.6105], ["O", 0.8983, 0.9418, 0.7619], ["O", 0.5148, 0.065, 0.7408], ["N", 0.2615, 0.806, 0.7717], ["Zn", 0.9641, 0.463, 0.8864], ["Zn", 0.7335, 0.9599, 0.75], ["O", 0.6696, 0.0062, 0.9229], ["O", 0.3404, 0.036, 0.9055], ["O", 0.863, 0.3675, 0.8549], ["Hf", 0.9108, 0.8046, 0.7872], ["Zn", 0.8765, 0.277, 0.7884], ["Zn", 0.5225, 0.9465, 0.7099], ["Zn", 0.9906, 0.3467, 0.7306], ["Zn", 0.3376, 0.4981, 0.6306], ["Zn", 0.7083, 0.5971, 0.7449], ["O", 0.3588, 0.5746, 0.8053], ["O", 0.3705, 0.5397, 0.7506], ["O", 0.9348, 0.7047, 0.7538], ["O", 0.9862, 0.9985, 0.9618], ["Zn", 0.1542, 0.3506, 0.8944], ["N", 0.7389, 0.6496, 0.7061], ["Zn", 0.8243, 0.9929, 0.622], ["Zn", 0.4515, 0.2047, 0.7429], ["Zn", 0.9869, 0.8241, 0.9511], ["O", 0.5983, 0.1114, 0.8691]]}, "structure_after_r2scan": {"lattice_angstrom": [[9.567, 5.524, 0.0], [-9.567, 5.524, 0.0], [0.0, 0.0, 49.153]], "sites_fractional": [["Ga", 0.0032, 0.5061, 0.5715], ["Ga", 0.1697, 0.8366, 0.5723], ["Ga", 0.0026, 0.0011, 0.5701], ["Ga", 0.1731, 0.3342, 0.5692], ["Ga", 0.3365, 0.6673, 0.5716], ["Ga", 0.3405, 0.1681, 0.5709], ["Ga", 0.5018, 0.5014, 0.5715], ["Ga", 0.6685, 0.835, 0.5692], ["Ga", 0.4989, 0.9966, 0.573], ["Ga", 0.6718, 0.336, 0.5704], ["Ga", 0.8285, 0.6669, 0.5732], ["Ga", 0.8339, 0.165, 0.5695], ["N", 0.1713, 0.6698, 0.5582], ["N", 0.3364, 0.0013, 0.5579], ["N", 0.1718, 0.1669, 0.5579], ["N", 0.337, 0.5018, 0.5579], ["N", 0.5004, 0.8333, 0.5577], ["N", 0.5044, 0.3367, 0.5582], ["N", 0.6654, 0.6661, 0.5577], ["N", 0.8369, 0.0006, 0.5568], ["N", 0.6661, 0.1661, 0.5579], ["N", 0.8358, 0.5041, 0.5581], ["N", 0.9991, 0.8321, 0.5583], ["N", 0.0044, 0.3361, 0.5581], ["Ga", 0.1675, 0.6675, 0.5186], ["Ga", 0.3338, 0.9997, 0.5185], ["Ga", 0.1674, 0.1663, 0.518], ["Ga", 0.3345, 0.5012, 0.5181], ["Ga", 0.4996, 0.8337, 0.5182], ["Ga", 0.5006, 0.334, 0.5183], ["Ga", 0.667, 0.6663, 0.5182], ["Ga", 0.834, 0.0, 0.5175], ["Ga", 0.6656, 0.166, 0.5183], ["Ga", 0.8339, 0.5012, 0.5184], ["Ga", 0.9997, 0.8324, 0.5187], ["Ga", 0.0005, 0.3343, 0.5182], ["N", 0.0, 0.5, 0.505], ["N", 0.1667, 0.8333, 0.505], ["N", 0.0, 0.0, 0.505], ["N", 0.1667, 0.3333, 0.505], ["N", 0.3333, 0.6667, 0.505], ["N", 0.3333, 0.1667, 0.505], ["N", 0.5, 0.5, 0.505], ["N", 0.6667, 0.8333, 0.505], ["N", 0.5, 0.0, 0.505], ["N", 0.6667, 0.3333, 0.505], ["N", 0.8333, 0.6667, 0.505], ["N", 0.8333, 0.1667, 0.505], ["Ga", 0.0, 0.5, 0.4651], ["Ga", 0.1667, 0.8333, 0.4651], ["Ga", 0.0, 0.0, 0.4651], ["Ga", 0.1667, 0.3333, 0.4651], ["Ga", 0.3333, 0.6667, 0.4651], ["Ga", 0.3333, 0.1667, 0.4651], ["Ga", 0.5, 0.5, 0.4651], ["Ga", 0.6667, 0.8333, 0.4651], ["Ga", 0.5, 0.0, 0.4651], ["Ga", 0.6667, 0.3333, 0.4651], ["Ga", 0.8333, 0.6667, 0.4651], ["Ga", 0.8333, 0.1667, 0.4651], ["N", 0.1667, 0.6667, 0.4521], ["N", 0.3333, 1.0, 0.4521], ["N", 0.1667, 0.1667, 0.4521], ["N", 0.3333, 0.5, 0.4521], ["N", 0.5, 0.8333, 0.4521], ["N", 0.5, 0.3333, 0.4521], ["N", 0.6667, 0.6667, 0.4521], ["N", 0.8333, 1.0, 0.4521], ["N", 0.6667, 0.1667, 0.4521], ["N", 0.8333, 0.5, 0.4521], ["N", 0.0, 0.8333, 0.4521], ["N", 1.0, 0.3333, 0.4521], ["Ga", 0.1667, 0.6667, 0.4123], ["Ga", 0.3333, 1.0, 0.4123], ["Ga", 0.1667, 0.1667, 0.4123], ["Ga", 0.3333, 0.5, 0.4123], ["Ga", 0.5, 0.8333, 0.4123], ["Ga", 0.5, 0.3333, 0.4123], ["Ga", 0.6667, 0.6667, 0.4123], ["Ga", 0.8333, 1.0, 0.4123], ["Ga", 0.6667, 0.1667, 0.4123], ["Ga", 0.8333, 0.5, 0.4123], ["Ga", 0.0, 0.8333, 0.4123], ["Ga", 1.0, 0.3333, 0.4123], ["N", 0.0, 0.5, 0.3993], ["N", 0.1667, 0.8333, 0.3993], ["N", 0.0, 0.0, 0.3993], ["N", 0.1667, 0.3333, 0.3993], ["N", 0.3333, 0.6667, 0.3993], ["N", 0.3333, 0.1667, 0.3993], ["N", 0.5, 0.5, 0.3993], ["N", 0.6667, 0.8333, 0.3993], ["N", 0.5, 0.0, 0.3993], ["N", 0.6667, 0.3333, 0.3993], ["N", 0.8333, 0.6667, 0.3993], ["N", 0.8333, 0.1667, 0.3993], ["Ga", 0.0, 0.5, 0.3595], ["Ga", 0.1667, 0.8333, 0.3595], ["Ga", 0.0, 0.0, 0.3595], ["Ga", 0.1667, 0.3333, 0.3595], ["Ga", 0.3333, 0.6667, 0.3595], ["Ga", 0.3333, 0.1667, 0.3595], ["Ga", 0.5, 0.5, 0.3595], ["Ga", 0.6667, 0.8333, 0.3595], ["Ga", 0.5, 0.0, 0.3595], ["Ga", 0.6667, 0.3333, 0.3595], ["Ga", 0.8333, 0.6667, 0.3595], ["Ga", 0.8333, 0.1667, 0.3595], ["N", 0.1667, 0.6667, 0.3464], ["N", 0.3333, 1.0, 0.3464], ["N", 0.1667, 0.1667, 0.3464], ["N", 0.3333, 0.5, 0.3464], ["N", 0.5, 0.8333, 0.3464], ["N", 0.5, 0.3333, 0.3464], ["N", 0.6667, 0.6667, 0.3464], ["N", 0.8333, 1.0, 0.3464], ["N", 0.6667, 0.1667, 0.3464], ["N", 0.8333, 0.5, 0.3464], ["N", 0.0, 0.8333, 0.3464], ["N", 1.0, 0.3333, 0.3464], ["H", 0.3333, 1.0, 0.3257], ["H", 0.1667, 0.1667, 0.3257], ["H", 0.3333, 0.5, 0.3257], ["H", 0.5, 0.8333, 0.3257], ["H", 0.6667, 0.6667, 0.3257], ["H", 0.6667, 0.1667, 0.3257], ["H", 0.8333, 0.5, 0.3257], ["H", 0.0, 0.8333, 0.3257], ["H", 1.0, 0.3333, 0.3257], ["Ga", 0.9983, 0.5038, 0.0016], ["Ga", 0.1648, 0.8316, 0.9975], ["Ga", 0.9966, 0.9986, 0.0004], ["Ga", 0.165, 0.3328, 0.0023], ["Ga", 0.3289, 0.6665, 0.9995], ["Ga", 0.3343, 0.1663, 0.9995], ["Ga", 0.4988, 0.4967, 0.0007], ["Ga", 0.6611, 0.831, 0.0015], ["Ga", 0.4955, 0.9957, 0.9996], ["Ga", 0.6668, 0.3306, 0.9971], ["Ga", 0.826, 0.6642, 0.9982], ["Ga", 0.8329, 0.1667, 0.0015], ["N", 0.1655, 0.669, 0.0134], ["N", 0.3304, 0.998, 0.0123], ["N", 0.1655, 0.1644, 0.0129], ["N", 0.333, 0.5005, 0.0132], ["N", 0.4953, 0.8315, 0.0135], ["N", 0.5009, 0.3311, 0.0126], ["N", 0.6629, 0.6651, 0.0133], ["N", 0.8311, 0.9986, 0.0133], ["N", 0.6634, 0.1634, 0.0124], ["N", 0.8286, 0.4991, 0.0127], ["N", 0.9972, 0.8313, 0.012], ["N", 0.9984, 0.3348, 0.0137], ["Ga", 0.167, 0.6678, 0.0528], ["Ga", 0.3325, 0.9992, 0.0522], ["Ga", 0.1669, 0.1659, 0.0529], ["Ga", 0.3341, 0.5011, 0.0529], ["Ga", 0.499, 0.8332, 0.0529], ["Ga", 0.5007, 0.3329, 0.0524], ["Ga", 0.6668, 0.6663, 0.0529], ["Ga", 0.8333, 0.9998, 0.0531], ["Ga", 0.6656, 0.1666, 0.0524], ["Ga", 0.8318, 0.4998, 0.0524], ["Ga", 0.9998, 0.8323, 0.0521], ["Ga", 0.9998, 0.3339, 0.0534], ["N", 0.0, 0.5, 0.0659], ["N", 0.1667, 0.8333, 0.0659], ["N", 0.0, 0.0, 0.0659], ["N", 0.1667, 0.3333, 0.0659], ["N", 0.3333, 0.6667, 0.0659], ["N", 0.3333, 0.1667, 0.0659], ["N", 0.5, 0.5, 0.0659], ["N", 0.6667, 0.8333, 0.0659], ["N", 0.5, 0.0, 0.0659], ["N", 0.6667, 0.3333, 0.0659], ["N", 0.8333, 0.6667, 0.0659], ["N", 0.8333, 0.1667, 0.0659], ["Ga", 0.0, 0.5, 0.1057], ["Ga", 0.1667, 0.8333, 0.1057], ["Ga", 0.0, 0.0, 0.1057], ["Ga", 0.1667, 0.3333, 0.1057], ["Ga", 0.3333, 0.6667, 0.1057], ["Ga", 0.3333, 0.1667, 0.1057], ["Ga", 0.5, 0.5, 0.1057], ["Ga", 0.6667, 0.8333, 0.1057], ["Ga", 0.5, 0.0, 0.1057], ["Ga", 0.6667, 0.3333, 0.1057], ["Ga", 0.8333, 0.6667, 0.1057], ["Ga", 0.8333, 0.1667, 0.1057], ["N", 0.1667, 0.6667, 0.1187], ["N", 0.3333, 1.0, 0.1187], ["N", 0.1667, 0.1667, 0.1187], ["N", 0.3333, 0.5, 0.1187], ["N", 0.5, 0.8333, 0.1187], ["N", 0.5, 0.3333, 0.1187], ["N", 0.6667, 0.6667, 0.1187], ["N", 0.8333, 1.0, 0.1187], ["N", 0.6667, 0.1667, 0.1187], ["N", 0.8333, 0.5, 0.1187], ["N", 0.0, 0.8333, 0.1187], ["N", 1.0, 0.3333, 0.1187], ["Ga", 0.1667, 0.6667, 0.1585], ["Ga", 0.3333, 1.0, 0.1585], ["Ga", 0.1667, 0.1667, 0.1585], ["Ga", 0.3333, 0.5, 0.1585], ["Ga", 0.5, 0.8333, 0.1585], ["Ga", 0.5, 0.3333, 0.1585], ["Ga", 0.6667, 0.6667, 0.1585], ["Ga", 0.8333, 1.0, 0.1585], ["Ga", 0.6667, 0.1667, 0.1585], ["Ga", 0.8333, 0.5, 0.1585], ["Ga", 0.0, 0.8333, 0.1585], ["Ga", 1.0, 0.3333, 0.1585], ["N", 0.0, 0.5, 0.1715], ["N", 0.1667, 0.8333, 0.1715], ["N", 0.0, 0.0, 0.1715], ["N", 0.1667, 0.3333, 0.1715], ["N", 0.3333, 0.6667, 0.1715], ["N", 0.3333, 0.1667, 0.1715], ["N", 0.5, 0.5, 0.1715], ["N", 0.6667, 0.8333, 0.1715], ["N", 0.5, 0.0, 0.1715], ["N", 0.6667, 0.3333, 0.1715], ["N", 0.8333, 0.6667, 0.1715], ["N", 0.8333, 0.1667, 0.1715], ["Ga", 0.0, 0.5, 0.2114], ["Ga", 0.1667, 0.8333, 0.2114], ["Ga", 0.0, 0.0, 0.2114], ["Ga", 0.1667, 0.3333, 0.2114], ["Ga", 0.3333, 0.6667, 0.2114], ["Ga", 0.3333, 0.1667, 0.2114], ["Ga", 0.5, 0.5, 0.2114], ["Ga", 0.6667, 0.8333, 0.2114], ["Ga", 0.5, 0.0, 0.2114], ["Ga", 0.6667, 0.3333, 0.2114], ["Ga", 0.8333, 0.6667, 0.2114], ["Ga", 0.8333, 0.1667, 0.2114], ["N", 0.1667, 0.6667, 0.2244], ["N", 0.3333, 1.0, 0.2244], ["N", 0.1667, 0.1667, 0.2244], ["N", 0.3333, 0.5, 0.2244], ["N", 0.5, 0.8333, 0.2244], ["N", 0.5, 0.3333, 0.2244], ["N", 0.6667, 0.6667, 0.2244], ["N", 0.8333, 1.0, 0.2244], ["N", 0.6667, 0.1667, 0.2244], ["N", 0.8333, 0.5, 0.2244], ["N", 0.0, 0.8333, 0.2244], ["N", 1.0, 0.3333, 0.2244], ["H", 0.3333, 1.0, 0.2451], ["H", 0.1667, 0.1667, 0.2451], ["H", 0.3333, 0.5, 0.2451], ["H", 0.5, 0.8333, 0.2451], ["H", 0.6667, 0.6667, 0.2451], ["H", 0.6667, 0.1667, 0.2451], ["H", 0.8333, 0.5, 0.2451], ["H", 0.0, 0.8333, 0.2451], ["H", 1.0, 0.3333, 0.2451], ["N", 0.6946, 0.6231, 0.7846], ["Zn", 0.1848, 0.1585, 0.6252], ["O", 0.5427, 0.0498, 0.8131], ["O", 0.807, 0.6076, 0.8552], ["Zn", 0.4796, 0.8961, 0.8391], ["N", 0.1615, 0.8276, 0.958], ["O", 0.6327, 0.8803, 0.8557], ["O", 0.3606, 0.251, 0.7162], ["O", 0.8361, 0.9903, 0.6641], ["Zn", 0.0178, 0.059, 0.6749], ["O", 0.0041, 0.6874, 0.8054], ["O", 0.0775, 0.4484, 0.9169], ["O", 0.6111, 0.8782, 0.7777], ["O", 0.1644, 0.3328, 0.9643], ["Zn", 0.38, 0.6631, 0.6797], ["N", 0.6715, 0.3241, 0.958], ["O", 0.9989, 0.1204, 0.8563], ["Zn", 0.354, 0.4899, 0.8402], ["O", 0.4979, 0.4989, 0.6102], ["O", 0.8199, 0.8532, 0.8177], ["O", 0.84, 0.193, 0.7561], ["O", 0.8253, 0.1557, 0.8204], ["Zn", 0.655, 0.664, 0.9446], ["Zn", 0.3213, 0.2132, 0.8918], ["N", 0.8463, 0.8572, 0.8912], ["Zn", 0.8481, 0.9238, 0.8535], ["Zn", 0.3412, 0.3922, 0.7324], ["O", 0.9709, 0.6182, 0.9097], ["N", 0.838, 0.1634, 0.6081], ["Zn", 0.3314, 0.5011, 0.9519], ["Zn", 0.8459, 0.5193, 0.6252], ["N", 0.5188, 0.3537, 0.9025], ["Zn", 0.7335, 0.97, 0.8078], ["O", 0.2699, 0.3048, 0.8163], ["O", 0.2029, 0.6717, 0.664], ["O", 0.8075, 0.3255, 0.7045], ["Zn", 0.948, 0.7828, 0.7128], ["Zn", 0.3998, 0.3572, 0.6758], ["Zn", 0.7025, 0.8032, 0.6876], ["N", 0.972, 0.3152, 0.6618], ["O", 0.5437, 0.692, 0.9171], ["N", 0.1698, 0.8421, 0.6109], ["N", 0.0128, 0.2011, 0.7097], ["Zn", 0.5497, 0.2044, 0.8941], ["O", 0.6741, 0.8406, 0.6067], ["Zn", 0.2372, 0.826, 0.6868], ["O", 0.5654, 0.7454, 0.6569], ["Hf", 0.0072, 0.3315, 0.622], ["O", 0.8441, 0.1699, 0.9633], ["Zn", 0.4819, 0.9652, 0.7756], ["Zn", 0.6668, 0.156, 0.9468], ["Zn", 0.2983, 0.9562, 0.8702], ["O", 0.3429, 0.0069, 0.667], ["Zn", 0.6685, 0.1588, 0.6188], ["Zn", 0.1441, 0.3259, 0.6804], ["Zn", 0.134, 0.108, 0.834], ["O", 0.4915, 0.489, 0.9623], ["Zn", 0.0277, 0.5075, 0.6693], ["N", 0.2816, 0.8179, 0.8452], ["O", 0.3351, 0.1686, 0.9613], ["Zn", 0.2431, 0.077, 0.6908], ["Zn", 0.207, 0.8796, 0.744], ["Zn", 0.9947, 0.8214, 0.6189], ["Zn", 0.6898, 0.6405, 0.8253], ["Zn", 0.4136, 0.2521, 0.8254], ["O", 0.664, 0.4021, 0.7385], ["Zn", 0.9998, 0.3381, 0.9492], ["Hf", 0.1556, 0.6611, 0.9359], ["N", 0.1422, 0.9016, 0.7106], ["Zn", 0.7209, 0.2554, 0.7404], ["Zn", 0.2941, 0.6777, 0.7441], ["N", 0.0062, 0.505, 0.6104], ["N", 0.1142, 0.5052, 0.7552], ["O", 0.8776, 0.5452, 0.6666], ["Zn", 0.6241, 0.726, 0.8813], ["Zn", 0.0192, 0.3042, 0.8432], ["Zn", 0.8178, 0.9927, 0.9466], ["O", 0.3227, 0.772, 0.9121], ["O", 0.4895, 0.9844, 0.9611], ["O", 0.1895, 0.2661, 0.7613], ["O", 0.6239, 0.0733, 0.6762], ["Zn", 0.2315, 0.6421, 0.8578], ["N", 0.2002, 0.181, 0.664], ["Zn", 0.6569, 0.6782, 0.6274], ["Zn", 0.8947, 0.7132, 0.8886], ["Zn", 0.215, 0.8147, 0.8081], ["N", 0.1939, 0.4625, 0.8626], ["Zn", 0.0017, 0.0421, 0.8956], ["Zn", 0.6418, 0.4211, 0.7837], ["O", 0.3557, 0.18, 0.6091], ["Hf", 0.8257, 0.159, 0.6872], ["Zn", 0.2494, 0.1619, 0.7836], ["Hf", 0.2267, 0.4425, 0.7842], ["O", 0.0081, 0.0075, 0.6087], ["Zn", 0.5224, 0.3468, 0.6262], ["O", 0.1815, 0.3325, 0.6082], ["O", 0.4524, 0.2478, 0.7825], ["Hf", 0.4852, 0.8175, 0.9363], ["Zn", 0.3361, 0.994, 0.6264], ["Zn", 0.5157, 0.8401, 0.6273], ["N", 0.3216, 0.6652, 0.9607], ["N", 0.814, 0.667, 0.6125], ["Zn", 0.6198, 0.4623, 0.8713], ["Zn", 0.8265, 0.5047, 0.9466], ["O", 0.6788, 0.3379, 0.609], ["Hf", 0.689, 0.2244, 0.8322], ["O", 0.6525, 0.8335, 0.9639], ["Zn", 0.1694, 0.1703, 0.9473], ["N", 0.3237, 0.4768, 0.6702], ["O", 0.3715, 0.778, 0.7095], ["O", 0.7138, 0.9589, 0.7127], ["O", 0.7791, 0.3765, 0.8004], ["N", 0.8152, 0.6655, 0.9591], ["O", 0.0021, 0.51, 0.9638], ["N", 0.5682, 0.3552, 0.6665], ["Hf", 0.7284, 0.4634, 0.6934], ["Zn", 0.3215, 0.9971, 0.9428], ["O", 0.5469, 0.5795, 0.8537], ["Zn", 0.0367, 0.1111, 0.7401], ["N", 0.4995, 0.9922, 0.612], ["O", 0.2913, 0.1195, 0.8548], ["Zn", 0.5415, 0.6708, 0.7803], ["Zn", 0.6791, 0.0089, 0.8845], ["O", 0.1194, 0.9875, 0.8012], ["Zn", 0.5252, 0.1657, 0.6691], ["O", 0.0685, 0.4008, 0.8081], ["Zn", 0.5149, 0.3394, 0.9422], ["Zn", 0.1783, 0.6809, 0.6236], ["Zn", 0.8918, 0.5324, 0.8294], ["N", 0.1577, 0.1997, 0.9095], ["O", 0.5934, 0.3383, 0.8396], ["Zn", 0.0319, 0.6081, 0.7694], ["O", 0.3427, 0.6617, 0.61], ["O", 0.9151, 0.9498, 0.7602], ["O", 0.5329, 0.0822, 0.7408], ["N", 0.2836, 0.8229, 0.7711], ["Zn", 0.9705, 0.4698, 0.887], ["Zn", 0.7565, 0.9812, 0.7504], ["O", 0.6754, 0.0119, 0.9222], ["O", 0.3553, 0.0469, 0.9049], ["O", 0.8827, 0.3824, 0.8545], ["Hf", 0.9312, 0.8193, 0.787], ["Zn", 0.8982, 0.2943, 0.7889], ["Zn", 0.5351, 0.9609, 0.7101], ["Zn", 0.0154, 0.3473, 0.7326], ["Zn", 0.3438, 0.5052, 0.6304], ["Zn", 0.7241, 0.6168, 0.7446], ["O", 0.3795, 0.5959, 0.8059], ["O", 0.3907, 0.5562, 0.7517], ["O", 0.9528, 0.7166, 0.7535], ["O", 0.9903, 0.0018, 0.9613], ["Zn", 0.1717, 0.363, 0.8946], ["N", 0.7521, 0.6657, 0.7058], ["Zn", 0.8341, 0.9983, 0.6238], ["Zn", 0.4674, 0.2184, 0.7427], ["Zn", 0.9895, 0.8255, 0.9507], ["O", 0.6217, 0.1293, 0.8697]]}, "definitions": "The barrier for holes is the channel's valence edge less the insulator's, and that for electrons is the insulator's conduction edge less the channel's. By our own rule, the glass's valence edge passes over one filled level for every 20 anions, which in oxides usually puts it 0.2 to 0.7 eV under the highest, and with nitrogen can put it further. Its conduction edge passes over up to as many empty levels that are spread over fewer than ten atoms.", "run_times": ["r²SCAN and HSE06 on the channel's crystal (4 atoms): 11 s on 16 vCPUs (Intel Xeon).", "melt, quench and vibrations of the glass with PET-MAD, 6 runs (137 atoms): 4,224 to 4,928 s each on 4 vCPUs (AMD EPYC).", "r²SCAN relaxation of the glass in the DFT code, 6 runs (137 atoms): 368 to 1,154 s each on 16 vCPUs (AMD EPYC, Intel Xeon).", "levels of the glass in the DFT code, once with HSE06 and twice with dielectric-dependent PBE0, 6 runs (137 atoms): 830 to 1,463 s each on 16 vCPUs (AMD EPYC, Intel Xeon).", "melt and quench of the insulator on the channel with PET-MAD, 10 runs (325 atoms): 1,208 to 3,700 s each on 16 vCPUs (AMD EPYC).", "r²SCAN relaxation of the stack in the DFT code, 10 runs (415 atoms): 531 to 834 s each on 16 vCPUs (AMD EPYC)."]}